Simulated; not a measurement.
{"formula": "La4SbAs3", "space_group": "Pmmm", "property": "plasma frequency and Fermi velocity", "method": {"name": "r²SCAN+rVV10", "program": "The DFT code and BoltzTraP2 26.3.1", "known_error": "In our tests on 28 metals, its plasma frequencies missed the measured ones by 13% in the median and were mostly too high, most of all in the magnets Fe and FeSn, at 1.7 and 2.6 times the measured."}, "notes": ["BoltzTraP2 interpolated the bands from 6930 irreducible k-points. The sums over the Fermi surface are at 300 K, without spin–orbit coupling. The plasma frequency is Drude's, unscreened. All electrons are taken to have one mean free path λ, which isn't calculated. Correlations that make electrons heavier are left out."], "caution": "Some of these results are doubtful; see the notes after them.", "structure": {"cell": {"a": 4.42, "b": 6.279, "c": 8.875}, "sites": [["La", "1a", 0, 0, 0], ["La", "1c", 0, 0, 0.5], ["La", "2t", 0.5, 0.5, 0.262], ["Sb", "1e", 0, 0.5, 0], ["As", "1g", 0, 0.5, 0.5], ["As", "2s", 0.5, 0, 0.2522]], "relaxed_in": "r²SCAN+rVV10", "starting_structure": "a calculated one from the Alexandria database"}, "values": {"plasma_frequency_eV": 0.52, "rms_fermi_velocity_1e5_m_per_s": 3.01, "resistivity_times_mean_free_path_1e-16_ohm_m2": 607, "lowest_plasma_frequency_eV": 0.49, "highest_plasma_frequency_eV": 0.56, "resistivity_times_mean_free_path_along_best_axis_1e-16_ohm_m2": 549, "resistivity_times_mean_free_path_along_worst_axis_1e-16_ohm_m2": 642}, "ground_state": {"method": "r²SCAN+rVV10", "program": "dft", "energy_above_hull_meV_per_atom": 25, "magnetic_order": "none"}, "notes_on_the_results": {"notes": ["The plasma frequency is 0.56 eV along b, 0.50 along c and 0.49 along a, with a root mean square of 0.52. On their own k-mesh, these sums have 0.035 states per eV and atom at the Fermi level.", "The resistivity times λ is 549 × 10⁻¹⁶ Ω m² along b, 639 along c and 642 along a, with a harmonic mean of 607.", "In this method it has few carriers, whose number rests on a slight overlap of the bands, so these figures are only rough.", "The remaining notes are on the crystal's structure and ground state.", "The ground state's bands, in r²SCAN+rVV10, touch or overlap only slightly, and that functional can close a real gap."]}, "run_times": {"this_property": ["r²SCAN+rVV10 single point with band energies, 14 runs (8 atoms, 200 k-points): from 8 s (bands at 69 k-points) to 61 s (bands at 2,310 k-points) on 16 vCPUs (AMD EPYC), summing to 6.4 min.", "BoltzTraP2, band interpolation and Boltzmann transport, 5 runs (8 atoms, 7 bands): from 5 s (69 irreducible k-points) to 52 s (2,552 irreducible k-points) on 4 vCPUs (AMD EPYC), summing to 76 s.", "BoltzTraP2, band interpolation and Boltzmann transport (8 atoms, 7 bands, 6,930 irreducible k-points): 2.9 min on 32 vCPUs (AMD EPYC).", "Together these used 3.3 vCPU-hours."]}}